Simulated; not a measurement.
{"formula": "Cs2In2(Te4O10)(TeO3)2", "space_group": "P-1", "property": "the gap and the moments in a hybrid functional", "method": {"name": "a hybrid functional, starting from the crystal as relaxed in r²SCAN", "program": "dft", "settings": {"hybrid": "r2SCANh"}, "run_in": "r²SCANh", "as_run": ["The DFT code calculated the crystal as relaxed in r²SCAN, with no atom moved, in r²SCANh, which has 10% exact exchange at every range, with the rest of exchange and correlation from r²SCAN."], "in_general": "Bands and any moments are made self-consistent in the hybrid from the ground state's magnetic order, with atoms held and without spin–orbit coupling. The less a crystal screens, the more exact exchange it needs. In our tests against 125 nonmagnetic solids' measured gaps, HSE06 was mostly nearer where PBE0 gave under 5 eV, which averaged 0.5 too wide. PBE0 was nearer above. Beyond 6.5 eV both fell short. The DFT code gives the levels and the moments, and our own scripts find the band edges among them."}, "notes": ["The DFT code calculated the crystal as relaxed in r²SCAN, with no atom moved, in r²SCANh, which has 10% exact exchange at every range, with the rest of exchange and correlation from r²SCAN."], "values": {"band_gap_by_r²SCANh_in_eV": 4.27}, "structure": {"cell": {"a": 5.831, "b": 7.849, "c": 11.349, "alpha": 79.27, "beta": 89.44, "gamma": 70.03}, "sites": [["Cs", "2i", 0.1743, 0.6128, 0.3385], ["In", "1a", 0, 0, 0], ["In", "1f", 0.5, 0, 0.5], ["Te", "2i", 0.0721, 0.8276, 0.6524], ["Te", "2i", 0.2191, 0.5136, 0.9206], ["Te", "2i", 0.4856, 0.0227, 0.1655], ["O", "2i", 0.1108, 0.4708, 0.1016], ["O", "2i", 0.1683, 0.222, 0.4278], ["O", "2i", 0.1724, 0.7611, 0.9194], ["O", "2i", 0.2278, 0.5778, 0.7341], ["O", "2i", 0.2413, 0.127, 0.9025], ["O", "2i", 0.2761, 0.8928, 0.1477], ["O", "2i", 0.2884, 0.8168, 0.5296], ["O", "2i", 0.4076, 0.0775, 0.6733]], "relaxed_in": "r²SCAN", "starting_structure": "a measured one from the Crystallography Open Database"}, "notes_on_the_results": {"notes": ["Band gap (r²SCANh): 4.27 eV, indirect, from a point near k = (0.22, 0.54, 0.47) to a point near k = (0.5, 0.3, 0.33). The least direct gap is 4.32 eV, at a point near k = (0.43, 0.62, 0.54). r²SCAN's own gap is 3.55 eV, and its least direct gap is 3.60 eV. Here k is in the reciprocal axes of the conventional cell."]}, "run_times": {"this_calculation": ["r²SCANh single point with band energies (26 atoms, 18 k-points, bands at 9 k-points): 40 s on 16 vCPUs (AMD EPYC)."]}}